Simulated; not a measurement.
{"formula": "KCoMnS3", "space_group": "P2_1/m", "property": "band gap", "method": {"name": "HSE06, without phonons or spin–orbit coupling", "program": "dft", "known_error": "In our tests on 44 magnetic insulators of 3d metals, HSE06 missed the measured gap, mostly an edge of absorption, by 0.7 eV on average, and was usually too wide."}, "notes": ["Whether the gap is direct is judged in the zone of the magnetic cell, which is twice as large as the crystal's primitive cell and folds its bands.", "HSE06 can open a false gap in a magnetic chalcogenide, pnictide or intermetallic compound of V, Cr, Fe, Co or Ni that is really a metal, or make a real gap far too wide: in one of our tests three times the measured one.", "The remaining notes are on the crystal's structure and ground state.", "r²SCAN's large moments can open a gap in a chalcogenide or pnictide of Fe, Co or Ni that is really a metal, as FeSe is, though a real gap may also be over twice as wide.", "r²SCAN can choose the wrong magnetic order, or give one to a crystal that really has none."], "caution": "The crystal's structure or ground state is in some doubt; see the notes after the results.", "structure": {"cell": {"a": 8.407, "b": 3.556, "c": 9.391, "beta": 106.64}, "sites": [["K", "2e", 0.1931, 0.25, 0.221], ["Co", "2e", 0.0887, 0.25, 0.6037], ["Mn", "2e", 0.6435, 0.25, 0.1193], ["S", "2e", 0.1575, 0.25, 0.8548], ["S", "2e", 0.5288, 0.25, 0.8436], ["S", "2e", 0.8142, 0.25, 0.4943]], "relaxed_in": "r²SCAN", "starting_structure": "a calculated one from the Alexandria database"}, "values": {"band_gap_eV": 0.61, "gap_type": "indirect", "least_direct_gap_eV": 1.41}, "ground_state": {"method": "r²SCAN", "program": "dft", "energy_above_hull_meV_per_atom": 48, "band_gap_eV": 0.1, "magnetic_order": "antiferromagnetic"}, "notes_on_the_results": {"notes": ["The remaining notes are on the crystal's structure and ground state.", "The crystal's relaxation moved far from the starting structure."]}, "run_times": {"this_property": ["HSE06 single point with band energies (24 atoms, 18 k-points, bands at 10 k-points, spin-polarised): 2.0 min on 16 vCPUs (Intel Xeon).", "HSE06 single point with band energies (24 atoms, 18 k-points, bands at 10 k-points, spin-polarised): 79 s on 32 vCPUs (Intel Xeon).", "PBEsol+U single point, 2 runs (24 atoms, 6 k-points, spin-polarised): 19 to 24 s each on 4 vCPUs (Intel Xeon).", "PBEsol+U search for the lowest filling of the orbitals (24 atoms, 6 k-points, spin-polarised, light settings): 3.3 min on 4 vCPUs (Intel Xeon).", "Together these used 90 vCPU-minutes."]}}